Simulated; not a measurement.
{"formula": "MnAl2I4Br4", "space_group": "C2/m", "property": "relaxed structure and formation energy", "method": {"name": "r²SCAN+U+rVV10 (U = 1.7 eV on Mn)", "program": "our DFT code", "known_error": "On oxides and halides with a U in our tests, it missed measured formation enthalpies by 0.03 eV per atom and volumes by 2% on average. Its competing phases and elements may have used any of our builds. Put on one zero, their energies agreed within 0.13 meV per atom in nine of ten, but about one magnetic run in fifty ended in another state."}, "notes": ["A learned potential took the relaxation's first steps, and DFT finished it. No distortion of lower symmetry was looked for, except any that an order of spins or orbitals brings, so the crystal may be unstable against one.", "The values with spin–orbit coupling rest on a further run, with no atom moved and the spins started along c. All the others leave it out. In our tests on six compounds, our DFT code and VASP differed by 0.01 eV per atom on average in the coupling's effect on the formation energy.", "The hull is built from a list of measured and predicted phases of these elements, in the same method. Most of those were relaxed by a learned potential and then loosely by DFT, which in a few left the potential's cell as it was.", "The energies of the metals with a U, and of O₂, F₂ and Cl₂, each have a shift that is fitted to measured formation enthalpies.", "A label such as Br1 counts that element's sites, in the structure's order.", "Our list of phases has no other structure of this formula, so none was compared.", "Its gap is called direct or indirect in the zone of the magnetic cell, which is twice as large as the crystal's primitive cell and folds its bands.", "In our tests on five chlorides and bromides, the gap in r²SCAN with a U was up to 1.5 eV too narrow.", "r²SCAN+U+rVV10 can choose the wrong magnetic order, or give one to a crystal that really has none."], "caution": "Some of these results are doubtful; see the notes after them.", "structure": {"cell": {"a": 13.934, "b": 8.36, "c": 6.607, "beta": 95.27}, "sites": [["Mn", "2a", 0, 0, 0], ["Al", "4i", 0.1796, 0, 0.6256], ["I", "8j", 0.0925, 0.2396, 0.7696], ["Br", "4i", 0.1651, 0, 0.271], ["Br", "4i", 0.3399, 0, 0.724]], "relaxed_in": "r²SCAN+U+rVV10 (U = 1.7 eV on Mn)", "before_relaxation": {"source": "a calculated one from the Open Quantum Materials Database", "space_group": "C2/m", "cell": {"a": 12.863, "b": 10.658, "c": 6.588, "beta": 95.98}, "sites": [["Mn", "2a", 0, 0, 0], ["Al", "4i", 0.1994, 0, 0.6411], ["I", "8j", 0.1001, 0.189, 0.7776], ["Br", "4i", 0.1846, 0, 0.282], ["Br", "4i", 0.3725, 0, 0.7603]]}}, "values": {"formation_energy_eV_per_atom": -1.006, "energy_above_hull_meV_per_atom": 9, "band_gap_eV": 3.33, "gap_is_direct": false, "least_direct_gap_eV": 3.45, "density_g_per_cm3": 4.06, "volume_Å3_per_atom": 34.83, "magnetic_order": "antiferromagnetic", "kind_of_order_is_decided_in_this_method": true, "net_moment_μB_per_formula_unit": 0.0, "formation_energy_with_spin_orbit_eV_per_atom": -0.994, "band_gap_with_spin_orbit_eV": 3.25, "dimensions_of_bonding": 1, "is_polar": false, "nearest_neighbours_Å": {"Al–Br": 2.27, "Al–I": 2.57, "Mn–Br": 2.78}, "neighbours": {"Mn": "2 Br at 2.78 Å and 4 I at 2.89 Å [MnBr₂I₄ octahedron]", "Al": "2 Br at 2.27 and 2.33 Å (106° apart) and 2 I at 2.57 Å [AlBr₂I₂ tetrahedron, angles 102 to 112°]", "I": "1 Al at 2.57 Å and 1 Mn at 2.89 Å (Al–I–Mn 84°)", "Br1": "1 Al at 2.33 Å and 1 Mn at 2.78 Å (Al–Br–Mn 130°)", "Br2": "1 Al at 2.27 Å"}, "shortest_distances_of_other_pairs_Å": {"Mn–Al": 3.68}, "lowest_mixture_of_other_formulas": [{"formula": "AlBr3", "space_group": "C2/m", "share_of_atoms": 0.485, "formation_energy_eV_per_atom": -1.246, "structure_is_by_analogy": true}, {"formula": "MnAl2I8", "space_group": "C2/m", "share_of_atoms": 0.333, "formation_energy_eV_per_atom": -0.769, "structure_is_from": "OQMD"}, {"formula": "MnI2", "space_group": "P-3m1", "share_of_atoms": 0.182, "formation_energy_eV_per_atom": -0.848, "structure_is_from": "the Materials Project"}], "energy_above_that_mixture_meV_per_atom": 9}, "notes_on_the_results": {"notes": ["The lowest orders that were compared lie within 1 meV per magnetic atom of each other, so in this method the crystal would order only below about 10 K, if at all, unless other pairs of spins couple more strongly.", "The crystal's relaxation moved far from the starting structure.", "Through its 4 I and 2 Br, Mn shares edges with 2 Al, and corners with 2 Al. Through its 2 I and 2 Br, Al shares an edge with 1 Mn, and a corner with 1 Mn.", "The strongest bonds, judged by their lengths, form chains, and the shortest contact between those is I–Br at 4.03 Å.", "The formation energy is relative to Mn's fitted energy, fcc Al, solid I₂ and solid Br₂.", "The AlBr₃ in the mixture lies 26 meV per atom below a measured form, which is in space group P2_1/c (COD 1557154).", "Occupations of the d shells' natural orbitals, out of 1 for each spin, with U = 1.7 eV on Mn: Mn, majority 1.00 × 5 and minority 0.12, 0.09, 0.02 × 2, 0.01."]}, "run_times": {"relaxation_and_ground_state": ["The learned potential PET-OMat, first guess at the structure, which DFT may not use (11 atoms): 6 s on 4 vCPUs (AMD EPYC).", "Our DFT code, r²SCAN+U+rVV10 single point, 4 runs (11 atoms, spin-polarised): from 20 s (24 k-points) to 22 s (30 k-points, light settings) on 4 vCPUs (Intel Xeon), summing to 82 s.", "Our DFT code, r²SCAN+U+rVV10 single point, 10 runs (spin-polarised, light settings): from 6 s (11 atoms, 48 k-points) to 14 s (22 atoms, 24 k-points) on 16 vCPUs (Intel Xeon), summing to 1.9 min.", "Our DFT code, r²SCAN+U+rVV10 relaxation, 5 runs (spin-polarised): from 8 s (11 atoms, 30 k-points, 2 steps) to 53 s (22 atoms, 64 k-points, 2 steps) on 16 vCPUs (Intel Xeon), summing to 1.9 min.", "Our DFT code, r²SCAN+U+rVV10 single point with band energies, 3 runs (22 atoms, spin-polarised): from 17 s (12 k-points, bands at 11 k-points) to 1.9 min (64 k-points, bands at 68 k-points) on 16 vCPUs (Intel Xeon), summing to 3.1 min.", "Our DFT code, r²SCAN+U+rVV10+SOC single point with band energies (22 atoms, 12 k-points, bands at 11 k-points): 45 s on 16 vCPUs (Intel Xeon).", "Together these used 2.1 vCPU-hours."]}}